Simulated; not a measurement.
{"material": "amorphous SiO₂/largely crystalline HfO₂ with an oxide layer of 75% Ga and 25% Y", "family": "dipole layers between amorphous silica and largely crystalline hafnia", "design": {"dopant": "Ga", "codopant": "Y", "share": 25}, "added_cations_1e14_per_cm2": {"Ga": 5.44, "Y": 1.81}, "method": "Learned potentials made this structure. NEP89 quenched the two films, and PET-MAD relaxed them, and then, with every mass set to 25 u, melted the middle of the stack at 5000 K, held it at 3200 K for 4.5 ps, cooled it to 1400 K in 9 ps and then to 100 K, and relaxed it. r²SCAN at 500 eV (PAW, Γ point, dipole correction) then relaxed it for up to 12 steps, towards 0.12 eV/Å. Atoms tagged 0 stayed where the potentials put them, and those tagged 2 moved as one body. The undoped stacks' and crystalline oxides' values were calculated beforehand in the DFT code, with the same PAW files. A threshold shift is the vacuum step of a blank, which is the same stack with a layer of HfO₂, less this stack's.", "check_against_measurements": "This method missed its check: for six elements, differences between mean shifts were 0.32 V off, where 0.25 was allowed and predicting no change gives 0.44. That supports a large change's direction, and not its size. The other quantities are unchecked. No measured shift was compared for Ga. Measured with Y alone, in other stacks: −0.14 V for 0.1 nm of its oxide, and −0.22 V for 0.7 nm (Zheng et al., IEEE Transactions on Electron Devices, 2022).", "limits": "There is no silicon channel, gate metal or fixed charge, and the layer was put at the interface by hand. The potentials have no explicit long-range electrostatics. PET-MAD's energies favour large dipoles more than r²SCAN's do, so it probably exaggerates differences between layers. The slab's free faces can set its gap. The melt's height is fixed by an assumed volume for each oxide, which the added thickness mostly repeats.", "note": "This is one small glass. Its step scatters from glass to glass by 0.6 to 1.2 V, depending on the layer, so only the mean of many is a prediction. A state's shares are as the DFT code divides it among the atoms, and another division would give other shares.", "zero_of_the_shifts": "The blank only adds HfO₂ to HfO₂, which should shift nothing, yet its vacuum step lies 0.26 ± 0.05 V from that of the stack with no layer, for an unknown cause. So the zero of these shifts is unsure by about that much, and those from the blank were mostly more negative than the measured ones. This layer's mean shift is negative from the blank and positive from the stack with no layer, so the calculation doesn't show which way it moves a threshold.", "threshold_shift_of_all_cells_V": {"mean": -0.03, "standard_error": 0.063, "cells": 128, "mean_from_the_stack_with_no_layer": 0.234}, "r2SCAN": {"vacuum_step_hafnia_less_silica_eV": -1.518, "slab_gap_eV": 3.75, "highest_filled_state_shares": {"O": 0.95, "Si": 0.0, "Hf": 0.04, "Y": 0.01, "Ga": 0.01}, "lowest_empty_state_shares": {"O": 0.56, "Si": 0.02, "Hf": 0.08, "Y": 0.05, "Ga": 0.29}, "threshold_shift_V": -0.481, "largest_force_left_eV_per_angstrom": 0.086, "dopants": {"Ga": {"effective_coordination_number": 4.13, "oxygen_bond_angstrom": 1.881, "share_of_its_oxygens_on_Si": 0.11, "share_of_its_oxygens_on_Hf": 0.68}, "Y": {"effective_coordination_number": 4.15, "oxygen_bond_angstrom": 2.19, "share_of_its_oxygens_on_Si": 0.0, "share_of_its_oxygens_on_Hf": 0.78}}, "Si_O_Si_bridges": 47, "oxygens_on_one_Si": 3, "O_O_bonds": 0}, "HSE06_on_that_structure": {"vacuum_step_hafnia_less_silica_eV": -1.609, "slab_gap_eV": 4.806}, "structure_from_the_learned_potentials": {"cell_angstrom": [10.5, 10.5, 29.0], "elements": "O O O O Si O O Si O O O Si O O Si O O Si O O O O O O O O O O Si O Si O Si O O Si O Si O O O O Si O Si O O Si O O Si Si Si O O Si O O O O O Si Si O Si Si O Si Si Si O O O O O O O O O O O Hf Hf O Hf Hf O O O O O O O O O O O O O Hf O Hf O Hf O O O Hf O O O O Hf O O O O O Hf O Hf O Hf Hf Hf Hf Hf Hf Hf Hf O O O Hf Hf O O Hf O O O Hf O Hf O O O Y O O Ga O Ga Ga Ga O O Ga O Y O O O Ga", "tags": "10111101010011110011001101001001100010001001010101010111000000010100100111211111222121211122212122222212121112221111221211211111212212222222111211111111111111111111", "positions_angstrom": [[1.383, 1.969, 9.973], [8.316, 8.392, 5.529], [5.239, 3.974, 11.575], [1.564, 0.416, 12.106], [1.606, 1.956, 11.582], [8.404, 3.891, 12.574], [6.318, 6.711, 5.35], [4.623, 2.491, 11.522], [1.421, 1.264, 5.604], [6.551, 0.235, 10.273], [6.534, 1.057, 6.029], [5.37, 5.598, 6.042], [4.234, 9.519, 10.406], [4.391, 5.255, 9.738], [8.87, 9.033, 12.712], [0.309, 2.77, 12.169], [9.181, 1.003, 5.67], [1.27, 0.757, 8.901], [7.668, 10.136, 12.621], [8.466, 1.661, 11.318], [0.269, 9.429, 5.805], [5.67, 9.144, 5.837], [8.186, 7.567, 12.316], [3.227, 7.476, 9.134], [2.613, 5.385, 7.645], [6.669, 6.235, 10.546], [7.86, 4.992, 8.206], [8.038, 2.604, 7.387], [5.25, 5.648, 11.161], [3.978, 0.631, 5.805], [2.709, 4.539, 6.261], [9.214, 6.242, 10.101], [3.507, 8.068, 10.624], [3.137, 3.019, 6.558], [5.168, 0.045, 8.102], [8.206, 8.943, 8.429], [1.128, 9.886, 9.709], [0.126, 0.5, 6.188], [1.202, 4.577, 5.668], [2.591, 0.856, 7.974], [3.06, 2.54, 12.116], [9.595, 8.329, 7.85], [6.825, 8.054, 6.111], [4.353, 7.023, 11.523], [2.78, 1.459, 6.473], [4.44, 1.676, 10.123], [8.992, 4.563, 5.867], [7.997, 7.109, 10.721], [10.44, 6.802, 5.876], [5.846, 1.641, 12.341], [10.389, 5.257, 6.349], [1.109, 9.572, 11.299], [3.793, 6.082, 8.486], [10.102, 9.223, 11.696], [9.446, 3.695, 10.06], [7.134, 0.815, 11.652], [3.939, 5.173, 5.373], [8.042, 10.459, 7.863], [7.034, 8.044, 7.74], [0.086, 0.824, 7.8], [4.993, 6.322, 7.442], [9.786, 8.22, 6.235], [7.77, 4.099, 6.857], [8.047, 8.577, 9.99], [9.235, 4.966, 9.076], [5.046, 0.217, 9.682], [6.305, 4.276, 6.198], [5.329, 0.082, 6.479], [9.28, 3.048, 11.542], [7.97, 1.132, 6.752], [10.423, 5.112, 7.984], [2.149, 8.36, 11.488], [7.334, 5.28, 17.968], [9.869, 3.592, 20.035], [5.732, 7.087, 23.596], [9.847, 7.127, 19.886], [4.596, 3.565, 19.887], [7.126, 3.601, 19.986], [5.925, 5.724, 12.911], [4.717, 0.018, 19.998], [8.495, 1.835, 21.834], [1.775, 8.832, 23.222], [4.361, 0.084, 22.123], [9.618, 9.072, 17.938], [9.608, 3.586, 22.123], [5.983, 5.318, 19.538], [5.773, 5.33, 21.64], [10.468, 4.047, 15.38], [6.908, 8.522, 14.873], [7.09, 7.109, 19.777], [8.174, 7.082, 23.648], [2.922, 0.083, 23.647], [3.246, 5.334, 21.834], [9.575, 1.867, 18.15], [0.481, 7.085, 23.594], [1.898, 3.591, 19.867], [5.732, 3.583, 23.598], [0.524, 8.832, 21.637], [2.922, 3.583, 23.65], [1.774, 5.333, 23.222], [8.173, 0.083, 23.646], [7.027, 8.832, 23.223], [1.817, 7.152, 19.873], [1.775, 1.831, 23.222], [4.661, 5.303, 17.888], [0.523, 5.334, 21.636], [9.917, 0.087, 19.994], [0.694, 8.939, 19.403], [4.566, 6.99, 19.992], [3.245, 1.834, 21.834], [8.497, 8.832, 21.833], [8.494, 5.334, 21.832], [8.558, 6.932, 18.318], [6.003, 3.576, 15.03], [5.201, 6.678, 15.514], [7.126, 8.314, 17.502], [8.173, 3.585, 23.65], [5.773, 1.825, 21.64], [3.193, 7.041, 18.461], [0.522, 1.824, 21.638], [3.23, 3.619, 18.268], [7.109, 0.061, 19.273], [7.025, 1.831, 23.224], [5.959, 8.849, 19.503], [3.152, 10.418, 17.426], [0.725, 5.302, 19.554], [0.69, 1.877, 19.467], [8.46, 3.588, 18.516], [4.36, 3.584, 22.126], [5.794, 1.787, 19.496], [2.922, 7.083, 23.648], [5.773, 8.831, 21.64], [1.849, 0.189, 19.156], [9.611, 0.084, 22.121], [7.025, 5.333, 23.224], [3.245, 8.833, 21.833], [0.482, 3.585, 23.592], [4.36, 7.085, 22.123], [5.732, 0.084, 23.596], [0.481, 0.084, 23.594], [3.432, 3.785, 16.091], [8.625, 8.972, 15.939], [2.108, 5.387, 18.025], [9.611, 7.084, 22.121], [2.041, 8.593, 17.774], [9.323, 7.059, 16.338], [7.977, 0.288, 16.461], [6.074, 1.475, 16.096], [9.493, 9.066, 14.185], [4.875, 10.154, 16.113], [6.597, 6.891, 14.143], [1.636, 2.49, 17.697], [8.696, 0.237, 18.343], [4.934, 4.88, 15.978], [5.607, 8.436, 16.324], [2.201, 0.576, 15.931], [6.894, 2.39, 17.823], [9.448, 5.437, 15.545], [4.355, 1.716, 17.916], [1.609, 2.654, 15.589], [4.582, 8.544, 17.969], [7.852, 5.583, 14.662], [9.787, 5.187, 18.096], [6.966, 4.286, 13.578]]}, "structure_after_r2SCAN": {"cell_angstrom": [10.5, 10.5, 29.0], "elements": "O O O O Si O O Si O O O Si O O Si O O Si O O O O O O O O O O Si O Si O Si O O Si O Si O O O O Si O Si O O Si O O Si Si Si O O Si O O O O O Si Si O Si Si O Si Si Si O O O O O O O O O O O Hf Hf O Hf Hf O O O O O O O O O O O O O Hf O Hf O Hf O O O Hf O O O O Hf O O O O O Hf O Hf O Hf Hf Hf Hf Hf Hf Hf Hf O O O Hf Hf O O Hf O O O Hf O Hf O O O Y O O Ga O Ga Ga Ga O O Ga O Y O O O Ga", "tags": "10111101010011110011001101001001100010001001010101010111000000010100100111211111222121211122212122222212121112221111221211211111212212222222111211111111111111111111", "positions_angstrom": [[1.355, 1.97, 9.974], [8.316, 8.392, 5.529], [5.214, 3.968, 11.548], [1.542, 0.404, 12.086], [1.576, 1.946, 11.578], [8.359, 3.888, 12.59], [6.318, 6.711, 5.35], [4.59, 2.494, 11.514], [1.421, 1.264, 5.604], [6.522, 0.256, 10.254], [6.534, 1.057, 6.029], [5.37, 5.598, 6.042], [4.194, 9.537, 10.393], [4.371, 5.248, 9.734], [8.84, 9.041, 12.649], [0.275, 2.744, 12.193], [9.181, 1.003, 5.67], [1.27, 0.757, 8.901], [7.637, 10.138, 12.563], [8.43, 1.683, 11.302], [0.269, 9.429, 5.805], [5.67, 9.144, 5.837], [8.172, 7.565, 12.289], [3.221, 7.48, 9.114], [2.613, 5.385, 7.645], [6.652, 6.241, 10.495], [7.86, 4.992, 8.206], [8.038, 2.604, 7.387], [5.239, 5.66, 11.142], [3.978, 0.631, 5.805], [2.709, 4.539, 6.261], [9.205, 6.252, 10.087], [3.489, 8.077, 10.602], [3.137, 3.019, 6.558], [5.168, 0.045, 8.102], [8.206, 8.943, 8.429], [1.143, 9.879, 9.692], [0.126, 0.5, 6.188], [1.202, 4.577, 5.668], [2.591, 0.856, 7.974], [3.028, 2.535, 12.114], [9.595, 8.329, 7.85], [6.825, 8.054, 6.111], [4.342, 7.04, 11.49], [2.78, 1.459, 6.473], [4.404, 1.681, 10.117], [8.992, 4.563, 5.867], [7.979, 7.108, 10.699], [10.44, 6.802, 5.876], [5.809, 1.638, 12.341], [10.389, 5.257, 6.349], [1.097, 9.558, 11.279], [3.793, 6.082, 8.486], [10.083, 9.219, 11.648], [9.451, 3.714, 10.082], [7.1, 0.832, 11.629], [3.939, 5.173, 5.373], [8.042, 10.459, 7.863], [7.034, 8.044, 7.74], [0.086, 0.824, 7.8], [4.993, 6.322, 7.442], [9.786, 8.22, 6.235], [7.77, 4.099, 6.857], [8.029, 8.586, 9.985], [9.235, 4.966, 9.076], [5.016, 0.226, 9.675], [6.305, 4.276, 6.198], [5.329, 0.082, 6.479], [9.248, 3.062, 11.556], [7.97, 1.132, 6.752], [10.423, 5.112, 7.984], [2.132, 8.346, 11.477], [6.982, 5.414, 17.8], [9.509, 3.758, 19.796], [5.372, 7.215, 23.367], [9.487, 7.206, 19.649], [4.232, 3.691, 19.664], [6.761, 3.718, 19.786], [5.895, 5.749, 12.831], [4.35, 0.131, 19.758], [8.134, 1.963, 21.605], [1.414, 8.96, 22.993], [4.001, 0.212, 21.894], [9.3, 9.247, 17.758], [9.248, 3.713, 21.894], [5.613, 5.443, 19.335], [5.413, 5.458, 21.411], [10.291, 4.178, 15.168], [6.705, 8.601, 14.711], [6.72, 7.242, 19.59], [7.814, 7.209, 23.419], [2.562, 0.211, 23.418], [2.885, 5.462, 21.606], [9.215, 2.006, 17.944], [0.121, 7.213, 23.365], [1.546, 3.73, 19.644], [5.372, 3.711, 23.369], [0.164, 8.959, 21.408], [2.562, 3.711, 23.421], [1.414, 5.461, 22.993], [7.813, 0.21, 23.418], [6.666, 8.96, 22.995], [1.456, 7.276, 19.64], [1.414, 1.959, 22.994], [4.318, 5.417, 17.674], [0.162, 5.462, 21.407], [9.571, 0.233, 19.782], [0.367, 9.09, 19.184], [4.195, 7.121, 19.764], [2.885, 1.962, 21.605], [8.136, 8.96, 21.604], [8.134, 5.462, 21.603], [8.171, 7.062, 18.125], [5.757, 3.654, 14.879], [4.993, 6.762, 15.344], [6.807, 8.474, 17.334], [7.813, 3.712, 23.421], [5.412, 1.953, 21.411], [2.834, 7.168, 18.231], [0.162, 1.952, 21.409], [2.881, 3.74, 18.034], [6.754, 0.199, 19.072], [6.665, 1.959, 22.995], [5.603, 8.976, 19.278], [2.844, 10.53, 17.2], [0.373, 5.429, 19.312], [0.35, 2.02, 19.226], [8.078, 3.699, 18.316], [3.999, 3.712, 21.898], [5.423, 1.907, 19.274], [2.562, 7.211, 23.419], [5.413, 8.959, 21.411], [1.499, 0.334, 18.93], [9.251, 0.212, 21.892], [6.665, 5.461, 22.996], [2.885, 8.961, 21.604], [0.122, 3.713, 23.363], [4.0, 7.213, 21.894], [5.372, 0.212, 23.367], [0.121, 0.211, 23.365], [3.162, 3.891, 15.871], [8.387, 9.124, 15.779], [1.756, 5.515, 17.794], [9.251, 7.212, 21.892], [1.702, 8.734, 17.564], [9.039, 7.236, 16.211], [7.675, 0.435, 16.255], [5.78, 1.575, 15.87], [9.428, 9.136, 14.13], [4.577, 10.261, 15.879], [6.483, 6.909, 14.104], [1.284, 2.633, 17.458], [8.347, 0.38, 18.152], [4.664, 4.976, 15.786], [5.324, 8.559, 16.101], [1.903, 0.694, 15.722], [6.533, 2.507, 17.622], [9.291, 5.518, 15.65], [3.998, 1.827, 17.704], [1.346, 2.774, 15.309], [4.251, 8.645, 17.721], [7.686, 5.593, 14.694], [9.443, 5.267, 17.758], [6.895, 4.319, 13.537]]}, "run_times": ["melt and quench of 2 cells with the learned potential PET-MAD, 64 runs (164 atoms): 2,656 to 9,174 s each on 4 vCPUs (AMD EPYC, Intel Xeon).", "r²SCAN relaxation, 128 runs (164 atoms): 116 to 869 s each on 16 vCPUs (AMD EPYC, Intel Xeon).", "HSE06 single point, 4 runs (164 atoms): 796 to 1,583 s each on 16 vCPUs (Intel Xeon)."]}